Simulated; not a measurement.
{"formula": "Sc10RuZn3", "space_group": "P6_3/mmc", "property": "Mössbauer parameters", "of": {"nucleus": "99Ru"}, "method": {"name": "r²SCAN", "program": "dft", "known_error": "In our tests its isomer shifts missed 11 measured ones by 0.06 mm/s on average, of a range of 1.9."}, "notes": ["The parameters are for atoms at rest. Velocities are for the γ ray of 89.4 keV. The coupling is eQVzz, for the excited level's tabulated quadrupole moment Q of +231 mb (Stone, IAEA, INDC(NDS)-0833, 2021).", "The hyperfine field rests on the calculated magnetic order, leaves out its orbital and dipolar parts, which can be as large, and isn't given as a value. In our tests on two oxides, with parallel spins, it was 0.9 and 2.9 times the measured one.", "The isomer shift is against Ru metal, from the density at the nucleus by a straight line that is fitted to the measured shifts of 11 sites. Four of those are complex ions, which we calculated in salts of our own choice. We haven't compared this nucleus's calculated couplings with measured ones.", "The gradients are those of the magnetic state, whose order, uneven filling of the orbitals or slight distortion can give a site a gradient or an asymmetry that the structure's symmetry forbids."], "caution": "The crystal's structure or ground state is in some doubt; see the notes after the results.", "structure": {"cell": {"a": 8.762, "c": 8.889}, "sites": [["Sc", "2a", 0, 0, 0], ["Sc", "6h", 0.5414, 0.0828, 0.25], ["Sc", "12k", 0.2072, 0.4144, 0.0579], ["Ru", "2c", "1/3", "2/3", 0.25], ["Zn", "6h", 0.8875, 0.775, 0.25]], "relaxed_in": "r²SCAN", "starting_structure": "a guess, made by putting other elements into another crystal's structure, and relaxing or resizing it with learned potentials"}, "values": {"sites": {"Ru": {"isomer_shift_mm_per_s": 0.51, "quadrupole_coupling_mm_per_s": 1.08, "Vzz_1e21_V_per_m2": 13.9, "asymmetry": 0, "Vzz_axis": "along c", "contact_hyperfine_field_T": null}}}, "ground_state": {"method": "r²SCAN", "program": "dft", "energy_above_hull_meV_per_atom": 3, "magnetic_order": "ferromagnetic", "kind_of_order_is_decided_in_this_method": false}, "notes_on_the_results": {"notes": ["At Ru the calculation gives a contact hyperfine field of −6.2 T, counted as positive along the crystal's net spin moment.", "By Löwdin's projections, Ru's d orbitals hold 7.70 electrons, and dxy + dx²−y² − (dxz + dyz)/2 − dz² is −0.03, with z along the axis of Vzz. These counts move charge from anions to cations, so they compare only between sites with like neighbours, and to about 0.03 electron. A positive imbalance makes Vzz more positive, but uneven p orbitals, which aren't counted, often outweigh it.", "The remaining notes are on the crystal's structure and ground state.", "The magnetic order is undecided, since the lowest states are too close to rank with confidence. DFT often gives a metal weak moments that the real one lacks, so this one's may not be real."]}, "run_times": {"this_property": ["r²SCAN single point with electric field gradients, 2 runs (28 atoms, spin-polarised): 70 s (5×5×5 k-mesh) and 1.8 min (6×6×6 k-mesh) on 16 vCPUs.", "r²SCAN single point (28 atoms, 6×6×6 k-mesh, spin-polarised): 2.1 min on 16 vCPUs (AMD EPYC).", "Together these used 81 vCPU-minutes."]}}